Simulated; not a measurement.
{"formula": "LiYF4", "space_group": "I4_1/a", "property": "refractive index and optical absorption", "method": {"name": "r²SCAN by independent particles, moved to HSE06's gap, without excitons, local fields, phonons or spin–orbit coupling", "program": "dft", "known_error": "In our tests on 54 crystals with direct gaps over 1.2 eV, it missed the refractive index measured below the gap by 3% on average, while Abbe numbers were about a quarter too high, and absorption near the edge was often only half the measured."}, "notes": ["The onsets rest on HSE06's gap, which is too narrow in such halides, and leave out excitons, which lower a real edge and so take back part of that error. In our tests on five, that gap lay from 1.5 eV under the measured edge of absorption to 0.3 above it.", "The remaining notes are on the crystal's structure and ground state.", "The gap of a halide in r²SCAN is typically 25 to 35% too narrow, by our tests."], "caution": "The crystal's structure or ground state is in some doubt; see the notes after the results.", "structure": {"origin_choice": 2, "cell": {"a": 5.158, "c": 10.73}, "sites": [["Li", "4a", 0, 0.25, 0.125], ["Y", "4b", 0, 0.25, 0.625], ["F", "16f", 0.1638, 0.0305, 0.794]], "relaxed_in": "r²SCAN", "starting_structure": "a calculated one from the Materials Project"}, "values": {"refractive_index_at_long_wavelengths": 1.48, "electronic_permittivity": 2.19, "refractive_index_at_589_nm": 1.49, "refractive_index_at_589_nm_by_polarisation": {"across c": 1.48, "along c": 1.5}, "birefringence_at_long_wavelengths": 0.013, "birefringence_at_589_nm": 0.013, "abbe_number": 100, "onset_of_direct_absorption_at_1_per_μm_eV": 10.36, "onset_above_band_gap_eV": 0.02, "onset_of_direct_absorption_at_10_per_μm_eV": 10.41, "direct_absorption_at_589_nm_per_μm": 0, "efficiency_of_an_ideal_solar_cell_0.5_μm_thick_by_direct_absorption_percent": 0.0}, "measured": ["Measured: refractive index 1.4 (tetragonal, at 1000 nm, average over directions).", "Measured: refractive index 1.453 (scheelite, at 639.5 nm, in the basal plane, 300 K).", "Measured: refractive index 1.47 (single crystal, along c, 298 K).", "Measured: refractive index 1.46 (tetragonal, single crystal, average index).", "Measured: refractive index 1.4483 (at 1020 nm, in the basal plane, from the measured dispersion of Barnes and Gettemy 1980).", "Measured: refractive index 1.477 (tetragonal, single crystal, at 1060 nm, along c).", "Measured: refractive index 1.448 (at 1053 nm).", "Measured: refractive index 1.455 (single crystal, at 578 nm, in the basal plane, undoped, prism).", "Measured: refractive index 1.4704 (single crystal, at 1053 nm, along c, 300 K)."], "ground_state": {"method": "r²SCAN", "program": "dft", "energy_above_hull_meV_per_atom": 0, "magnetic_order": "none"}, "notes_on_the_results": {"notes": ["Every transition is moved up by 1.38 eV, which makes the least direct gap 10.34 eV, as in HSE06. That is also its band gap, to within 0.02 eV.", "The transition across r²SCAN's least direct gap, at Γ, is allowed: its Kane energy 2|p|²/m is 6.16 eV, as a mean over polarisations (5.2 across c and 8.0 along c). That is summed over the 3 transitions within about 0.03 eV of the lowest.", "The polarisations' onsets lie close together: their spread, from where one reaches 1 per μm to where all do, is 0.02 eV.", "Up to 17 eV, the mean ε₂, smoothed, has a peak of 4.1 at 13.0 eV.", "The remaining notes are on the crystal's structure and ground state.", "The crystal's relaxation began in space group C2/c with 12 atoms in the primitive cell, and ended within 0.03 Å of the higher symmetry of space group I4_1/a.", "Learned potentials relaxed some other structures of this formula and put them higher, and DFT didn't calculate them, so one may still be lower."]}, "run_times": {"this_property": ["HSE06 single point with band energies (12 atoms, 32 k-points, bands at 6 k-points): 15 s on 16 vCPUs (AMD EPYC).", "r²SCAN single point with independent-particle optics, 2 runs (12 atoms, 128 k-points): 14 s (1 k-point for the optics, 39 empty bands) and 4.4 min (52 empty bands) on 4 vCPUs (AMD EPYC).", "Together these used 22 vCPU-minutes."]}}